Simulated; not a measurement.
{"material": "amorphous Hf₀.₇Nb₀.₃O₂.₁₅ on GaN", "family": "amorphous insulators on GaN and silicon carbide", "design": {"channel": "GaN", "host": "Hf", "guest": "Nb", "share": 0.3, "nitrogen": 0}, "what": "one periodic stack of amorphous Hf₀.₇Nb₀.₃O₂.₁₅ and GaN(0001), with two interfaces", "formula": "Ga120Hf23Nb10H18N120O80", "method": "Quenched from the melt with the learned potential PET-MAD, and partly relaxed in r²SCAN with the channel's inner planes held. The barriers use this stack's line-up, HSE06 edges for the channel, and dielectric-dependent PBE0 edges for the vibrating glass. The channel is two mirrored halves, whose backs are capped with hydrogen and face each other across a gap.", "check_against_measurements": {"summary": "Barriers for holes were compared with 18 photoemission values from three groups, mostly of simple oxides on GaN. A change of insulator within one group's values was 0.63 eV off, against 1.03 eV for predicting no change, but among the metal oxides alone it was hardly better than predicting no change. Barriers for electrons failed the same check (1.6 eV off, no better than no change), and oxynitrides, the interface's own dipole and the other properties are unchecked.", "properties": {"barrier for holes": {"bar": "missed, with an error in a change of 0.63 eV, where 0.5 was allowed and predicting no change gives 1.03", "least_change_taken_as_resolved": "0.65 eV"}}, "failed": {"barrier for electrons": "an error in a change of 1.63 eV, against a bar of 0.50 and 1.60 for predicting no change"}}, "known_limit": "Against 12 measured cases on GaN and SiC, ten of this method's conduction edges were within about 0.8 eV, as often high as low. MgO's was about 3 eV too low, and that of an oxide of Al and Ti 1.5 eV too high. So a change in the barrier for electrons between insulators was no better than predicting none.", "caveats": ["By our own rule, a cell is partly crystallised if its cations' strongest Bragg peak is over half a perfect crystal's. Glassy ones have 0.15 to 0.4 of it, and some lie between.", "The hybrid's gaps of these glasses can miss those of real films by about 2 eV either way. Silica's is 9.9 eV against a measured 8.9 (Afanas'ev and Stesmans, 2000), and MgO's barriers on GaN are 2.3 eV for holes and 0.1 for electrons, against a measured 1.2 and 2.8 (Supardan and colleagues, 2019)."], "against_photoemission": "This very pair wasn't compared. In the check's HfO₂ on GaN, the barrier for holes is 0.31 eV above the median of 2 series of measurements (whose values span 1.3 eV). This design may miss by another amount.", "quench_ps": 14.1, "partly_crystallised": false, "strongest_bragg_peak_of_the_cations": 0.274, "barriers_ev": {"electrons": 1.183, "holes": 1.239}, "r2scan_gap_at_one_k_point_ev": 2.326, "largest_force_left_ev_angstrom": 0.068, "structure_from_learned_potential": {"lattice_angstrom": [[9.567, 5.524, 0.0], [-9.567, 5.524, 0.0], [0.0, 0.0, 45.381]], "sites_fractional": [["Ga", 0.9962, 0.5021, 0.6179], ["Ga", 0.1622, 0.8367, 0.619], ["Ga", 0.9979, 0.0042, 0.617], ["Ga", 0.1663, 0.3353, 0.617], ["Ga", 0.3316, 0.6667, 0.617], ["Ga", 0.3322, 0.1707, 0.6192], ["Ga", 0.5019, 0.502, 0.616], ["Ga", 0.665, 0.8374, 0.6151], ["Ga", 0.4984, 0.0004, 0.6212], ["Ga", 0.6622, 0.3312, 0.6208], ["Ga", 0.8306, 0.6722, 0.6187], ["Ga", 0.8319, 0.1717, 0.6176], ["N", 0.1632, 0.6701, 0.6046], ["N", 0.3319, 0.0012, 0.6059], ["N", 0.1657, 0.1685, 0.6035], ["N", 0.3341, 0.5015, 0.6036], ["N", 0.4957, 0.836, 0.6038], ["N", 0.5003, 0.3346, 0.6038], ["N", 0.6663, 0.6699, 0.6027], ["N", 0.8323, 0.0049, 0.6034], ["N", 0.6619, 0.1655, 0.6049], ["N", 0.8277, 0.5017, 0.6055], ["N", 0.999, 0.8366, 0.6041], ["N", 0.9993, 0.3379, 0.6036], ["Ga", 0.1658, 0.6673, 0.5613], ["Ga", 0.3337, 0.0003, 0.5621], ["Ga", 0.1672, 0.167, 0.5609], ["Ga", 0.3335, 0.5002, 0.5607], ["Ga", 0.4991, 0.8344, 0.5609], ["Ga", 0.5004, 0.333, 0.5612], ["Ga", 0.667, 0.6667, 0.5603], ["Ga", 0.8337, 0.001, 0.5606], ["Ga", 0.6653, 0.1662, 0.5617], ["Ga", 0.8315, 0.4996, 0.5619], ["Ga", 0.0001, 0.8334, 0.5611], ["Ga", 0.9998, 0.3339, 0.5608], ["N", 0.0, 0.5, 0.5469], ["N", 0.1667, 0.8333, 0.5469], ["N", 0.0, 0.0, 0.5469], ["N", 0.1667, 0.3333, 0.5469], ["N", 0.3333, 0.6667, 0.5469], ["N", 0.3333, 0.1667, 0.5469], ["N", 0.5, 0.5, 0.5469], ["N", 0.6667, 0.8333, 0.5469], ["N", 0.5, 0.0, 0.5469], ["N", 0.6667, 0.3333, 0.5469], ["N", 0.8333, 0.6667, 0.5469], ["N", 0.8333, 0.1667, 0.5469], ["Ga", 0.0, 0.5, 0.5038], ["Ga", 0.1667, 0.8333, 0.5038], ["Ga", 0.0, 0.0, 0.5038], ["Ga", 0.1667, 0.3333, 0.5038], ["Ga", 0.3333, 0.6667, 0.5038], ["Ga", 0.3333, 0.1667, 0.5038], ["Ga", 0.5, 0.5, 0.5038], ["Ga", 0.6667, 0.8333, 0.5038], ["Ga", 0.5, 0.0, 0.5038], ["Ga", 0.6667, 0.3333, 0.5038], ["Ga", 0.8333, 0.6667, 0.5038], ["Ga", 0.8333, 0.1667, 0.5038], ["N", 0.1667, 0.6667, 0.4897], ["N", 0.3333, 1.0, 0.4897], ["N", 0.1667, 0.1667, 0.4897], ["N", 0.3333, 0.5, 0.4897], ["N", 0.5, 0.8333, 0.4897], ["N", 0.5, 0.3333, 0.4897], ["N", 0.6667, 0.6667, 0.4897], ["N", 0.8333, 1.0, 0.4897], ["N", 0.6667, 0.1667, 0.4897], ["N", 0.8333, 0.5, 0.4897], ["N", 0.0, 0.8333, 0.4897], ["N", 1.0, 0.3333, 0.4897], ["Ga", 0.1667, 0.6667, 0.4466], ["Ga", 0.3333, 1.0, 0.4466], ["Ga", 0.1667, 0.1667, 0.4466], ["Ga", 0.3333, 0.5, 0.4466], ["Ga", 0.5, 0.8333, 0.4466], ["Ga", 0.5, 0.3333, 0.4466], ["Ga", 0.6667, 0.6667, 0.4466], ["Ga", 0.8333, 1.0, 0.4466], ["Ga", 0.6667, 0.1667, 0.4466], ["Ga", 0.8333, 0.5, 0.4466], ["Ga", 0.0, 0.8333, 0.4466], ["Ga", 1.0, 0.3333, 0.4466], ["N", 0.0, 0.5, 0.4325], ["N", 0.1667, 0.8333, 0.4325], ["N", 0.0, 0.0, 0.4325], ["N", 0.1667, 0.3333, 0.4325], ["N", 0.3333, 0.6667, 0.4325], ["N", 0.3333, 0.1667, 0.4325], ["N", 0.5, 0.5, 0.4325], ["N", 0.6667, 0.8333, 0.4325], ["N", 0.5, 0.0, 0.4325], ["N", 0.6667, 0.3333, 0.4325], ["N", 0.8333, 0.6667, 0.4325], ["N", 0.8333, 0.1667, 0.4325], ["Ga", 0.0, 0.5, 0.3893], ["Ga", 0.1667, 0.8333, 0.3893], ["Ga", 0.0, 0.0, 0.3893], ["Ga", 0.1667, 0.3333, 0.3893], ["Ga", 0.3333, 0.6667, 0.3893], ["Ga", 0.3333, 0.1667, 0.3893], ["Ga", 0.5, 0.5, 0.3893], ["Ga", 0.6667, 0.8333, 0.3893], ["Ga", 0.5, 0.0, 0.3893], ["Ga", 0.6667, 0.3333, 0.3893], ["Ga", 0.8333, 0.6667, 0.3893], ["Ga", 0.8333, 0.1667, 0.3893], ["N", 0.1667, 0.6667, 0.3752], ["N", 0.3333, 1.0, 0.3752], ["N", 0.1667, 0.1667, 0.3752], ["N", 0.3333, 0.5, 0.3752], ["N", 0.5, 0.8333, 0.3752], ["N", 0.5, 0.3333, 0.3752], ["N", 0.6667, 0.6667, 0.3752], ["N", 0.8333, 1.0, 0.3752], ["N", 0.6667, 0.1667, 0.3752], ["N", 0.8333, 0.5, 0.3752], ["N", 0.0, 0.8333, 0.3752], ["N", 1.0, 0.3333, 0.3752], ["H", 0.3333, 1.0, 0.3528], ["H", 0.1667, 0.1667, 0.3528], ["H", 0.3333, 0.5, 0.3528], ["H", 0.5, 0.8333, 0.3528], ["H", 0.6667, 0.6667, 0.3528], ["H", 0.6667, 0.1667, 0.3528], ["H", 0.8333, 0.5, 0.3528], ["H", 0.0, 0.8333, 0.3528], ["H", 1.0, 0.3333, 0.3528], ["Ga", 0.0008, 0.4968, 0.0016], ["Ga", 0.1672, 0.8333, 1.0], ["Ga", 0.0014, 0.9999, 0.9999], ["Ga", 0.166, 0.336, 0.0003], ["Ga", 0.3324, 0.6646, 0.001], ["Ga", 0.3304, 0.1638, 0.0021], ["Ga", 0.5025, 0.5006, 0.0004], ["Ga", 0.6663, 0.8306, 0.9994], ["Ga", 0.4994, 0.9997, 0.9997], ["Ga", 0.6619, 0.3252, 0.9993], ["Ga", 0.8334, 0.6655, 0.001], ["Ga", 0.8346, 0.1651, 0.998], ["N", 0.1658, 0.6667, 0.0143], ["N", 0.3338, 0.9987, 0.0147], ["N", 0.1643, 0.1681, 0.0146], ["N", 0.3347, 0.5002, 0.0148], ["N", 0.5002, 0.833, 0.0137], ["N", 0.5002, 0.3309, 0.0143], ["N", 0.6675, 0.6665, 0.0146], ["N", 0.8331, 0.9976, 0.013], ["N", 0.6678, 0.1635, 0.0137], ["N", 0.8303, 0.4947, 0.0135], ["N", 0.0003, 0.8326, 0.0143], ["N", 0.9983, 0.3298, 0.0146], ["Ga", 0.1668, 0.667, 0.0573], ["Ga", 0.3338, 0.9996, 0.0574], ["Ga", 0.166, 0.1671, 0.0574], ["Ga", 0.3337, 0.5, 0.0573], ["Ga", 0.5005, 0.8336, 0.0569], ["Ga", 0.5006, 0.3333, 0.0572], ["Ga", 0.6668, 0.6669, 0.0573], ["Ga", 0.8334, 0.9999, 0.0565], ["Ga", 0.6672, 0.1664, 0.0567], ["Ga", 0.8325, 0.4988, 0.0569], ["Ga", 0.0004, 0.8335, 0.0572], ["Ga", 0.9996, 0.3321, 0.0573], ["N", 0.0, 0.5, 0.0713], ["N", 0.1667, 0.8333, 0.0713], ["N", 0.0, 0.0, 0.0713], ["N", 0.1667, 0.3333, 0.0713], ["N", 0.3333, 0.6667, 0.0713], ["N", 0.3333, 0.1667, 0.0713], ["N", 0.5, 0.5, 0.0713], ["N", 0.6667, 0.8333, 0.0713], ["N", 0.5, 0.0, 0.0713], ["N", 0.6667, 0.3333, 0.0713], ["N", 0.8333, 0.6667, 0.0713], ["N", 0.8333, 0.1667, 0.0713], ["Ga", 0.0, 0.5, 0.1145], ["Ga", 0.1667, 0.8333, 0.1145], ["Ga", 0.0, 0.0, 0.1145], ["Ga", 0.1667, 0.3333, 0.1145], ["Ga", 0.3333, 0.6667, 0.1145], ["Ga", 0.3333, 0.1667, 0.1145], ["Ga", 0.5, 0.5, 0.1145], ["Ga", 0.6667, 0.8333, 0.1145], ["Ga", 0.5, 0.0, 0.1145], ["Ga", 0.6667, 0.3333, 0.1145], ["Ga", 0.8333, 0.6667, 0.1145], ["Ga", 0.8333, 0.1667, 0.1145], ["N", 0.1667, 0.6667, 0.1286], ["N", 0.3333, 1.0, 0.1286], ["N", 0.1667, 0.1667, 0.1286], ["N", 0.3333, 0.5, 0.1286], ["N", 0.5, 0.8333, 0.1286], ["N", 0.5, 0.3333, 0.1286], ["N", 0.6667, 0.6667, 0.1286], ["N", 0.8333, 1.0, 0.1286], ["N", 0.6667, 0.1667, 0.1286], ["N", 0.8333, 0.5, 0.1286], ["N", 0.0, 0.8333, 0.1286], ["N", 1.0, 0.3333, 0.1286], ["Ga", 0.1667, 0.6667, 0.1717], ["Ga", 0.3333, 1.0, 0.1717], ["Ga", 0.1667, 0.1667, 0.1717], ["Ga", 0.3333, 0.5, 0.1717], ["Ga", 0.5, 0.8333, 0.1717], ["Ga", 0.5, 0.3333, 0.1717], ["Ga", 0.6667, 0.6667, 0.1717], ["Ga", 0.8333, 1.0, 0.1717], ["Ga", 0.6667, 0.1667, 0.1717], ["Ga", 0.8333, 0.5, 0.1717], ["Ga", 0.0, 0.8333, 0.1717], ["Ga", 1.0, 0.3333, 0.1717], ["N", 0.0, 0.5, 0.1858], ["N", 0.1667, 0.8333, 0.1858], ["N", 0.0, 0.0, 0.1858], ["N", 0.1667, 0.3333, 0.1858], ["N", 0.3333, 0.6667, 0.1858], ["N", 0.3333, 0.1667, 0.1858], ["N", 0.5, 0.5, 0.1858], ["N", 0.6667, 0.8333, 0.1858], ["N", 0.5, 0.0, 0.1858], ["N", 0.6667, 0.3333, 0.1858], ["N", 0.8333, 0.6667, 0.1858], ["N", 0.8333, 0.1667, 0.1858], ["Ga", 0.0, 0.5, 0.2289], ["Ga", 0.1667, 0.8333, 0.2289], ["Ga", 0.0, 0.0, 0.2289], ["Ga", 0.1667, 0.3333, 0.2289], ["Ga", 0.3333, 0.6667, 0.2289], ["Ga", 0.3333, 0.1667, 0.2289], ["Ga", 0.5, 0.5, 0.2289], ["Ga", 0.6667, 0.8333, 0.2289], ["Ga", 0.5, 0.0, 0.2289], ["Ga", 0.6667, 0.3333, 0.2289], ["Ga", 0.8333, 0.6667, 0.2289], ["Ga", 0.8333, 0.1667, 0.2289], ["N", 0.1667, 0.6667, 0.243], ["N", 0.3333, 1.0, 0.243], ["N", 0.1667, 0.1667, 0.243], ["N", 0.3333, 0.5, 0.243], ["N", 0.5, 0.8333, 0.243], ["N", 0.5, 0.3333, 0.243], ["N", 0.6667, 0.6667, 0.243], ["N", 0.8333, 1.0, 0.243], ["N", 0.6667, 0.1667, 0.243], ["N", 0.8333, 0.5, 0.243], ["N", 0.0, 0.8333, 0.243], ["N", 1.0, 0.3333, 0.243], ["H", 0.3333, 1.0, 0.2655], ["H", 0.1667, 0.1667, 0.2655], ["H", 0.3333, 0.5, 0.2655], ["H", 0.5, 0.8333, 0.2655], ["H", 0.6667, 0.6667, 0.2655], ["H", 0.6667, 0.1667, 0.2655], ["H", 0.8333, 0.5, 0.2655], ["H", 0.0, 0.8333, 0.2655], ["H", 1.0, 0.3333, 0.2655], ["O", 0.5704, 0.7147, 0.9082], ["O", 0.3085, 0.1613, 0.9618], ["Hf", 0.5485, 0.7515, 0.8032], ["Hf", 0.4778, 0.3317, 0.6855], ["O", 0.6151, 0.02, 0.9113], ["Hf", 0.412, 0.6022, 0.8795], ["O", 0.7553, 0.2923, 0.9043], ["O", 0.8251, 0.5875, 0.7685], ["O", 0.5303, 0.1737, 0.8717], ["O", 0.4923, 0.2984, 0.9152], ["O", 0.4847, 0.1272, 0.7838], ["Nb", 0.9759, 0.5128, 0.6985], ["O", 0.8339, 0.9484, 0.9111], ["O", 0.6392, 0.3014, 0.6609], ["O", 0.0623, 0.363, 0.7053], ["O", 0.3562, 0.6827, 0.793], ["O", 0.4899, 0.9826, 0.6631], ["O", 0.958, 0.8358, 0.7505], ["O", 0.2065, 0.5177, 0.8547], ["Hf", 0.6756, 0.5574, 0.8427], ["O", 0.5921, 0.0255, 0.7272], ["O", 0.5022, 0.9974, 0.9586], ["O", 0.7734, 0.7291, 0.8729], ["O", 0.299, 0.449, 0.9093], ["O", 0.8874, 0.0593, 0.7663], ["Hf", 0.9918, 0.1759, 0.6843], ["O", 0.3418, 0.1595, 0.8346], ["Hf", 0.8631, 0.9358, 0.8658], ["Hf", 0.4927, 0.821, 0.9348], ["Nb", 0.1548, 0.9863, 0.9354], ["O", 0.2094, 0.2739, 0.8568], ["O", 0.029, 0.3303, 0.904], ["O", 0.7715, 0.5762, 0.9107], ["Hf", 0.2596, 0.4887, 0.6894], ["O", 0.833, 0.7193, 0.6583], ["O", 0.3849, 0.923, 0.8276], ["O", 0.8147, 0.3488, 0.7095], ["O", 0.977, 0.5084, 0.6587], ["Hf", 0.7207, 0.9491, 0.7407], ["Hf", 0.7576, 0.7432, 0.9256], ["O", 0.2566, 0.0698, 0.7427], ["O", 0.8473, 0.1637, 0.958], ["O", 0.6855, 0.1547, 0.8279], ["Nb", 0.9843, 0.7489, 0.7906], ["O", 0.6664, 0.7446, 0.7581], ["Hf", 0.3808, 0.2536, 0.8767], ["Hf", 0.6785, 0.1649, 0.6897], ["O", 0.8236, 0.5097, 0.8624], ["O", 0.0891, 0.956, 0.7942], ["Hf", 0.1495, 0.1324, 0.8214], ["O", 0.787, 0.8177, 0.7073], ["Hf", 0.9794, 0.6872, 0.8823], ["Nb", 0.0925, 0.0531, 0.754], ["O", 0.1787, 0.6214, 0.7041], ["O", 0.3268, 0.6709, 0.96], ["Nb", 0.6214, 0.6863, 0.6816], ["Hf", 0.4344, 0.0576, 0.7416], ["Hf", 0.3402, 0.3377, 0.9401], ["O", 0.6455, 0.8214, 0.6553], ["Nb", 0.7428, 0.315, 0.86], ["O", 0.0055, 0.4934, 0.9608], ["Hf", 0.8036, 0.0823, 0.8065], ["O", 0.6503, 0.8109, 0.9583], ["O", 0.8272, 0.6509, 0.9606], ["O", 0.3273, 0.6957, 0.9061], ["O", 0.1519, 0.841, 0.6624], ["O", 0.925, 0.3618, 0.8464], ["O", 0.1354, 0.7381, 0.8569], ["O", 0.7496, 0.91, 0.8278], ["O", 0.3123, 0.6545, 0.6573], ["O", 0.5196, 0.2054, 0.7114], ["O", 0.6434, 0.541, 0.7112], ["Hf", 0.1687, 0.5211, 0.9309], ["O", 0.3544, 0.0199, 0.9161], ["O", 0.4909, 0.4668, 0.8678], ["O", 0.3422, 0.3783, 0.7039], ["O", 0.4727, 0.6725, 0.7015], ["O", 0.3127, 0.8842, 0.7203], ["O", 0.1869, 0.3685, 0.9597], ["O", 0.8743, 0.7027, 0.8227], ["O", 0.0029, 0.197, 0.8221], ["O", 0.5862, 0.5996, 0.8112], ["O", 0.1781, 0.8637, 0.9597], ["O", 0.9968, 0.0133, 0.6579], ["O", 0.8349, 0.1825, 0.658], ["O", 0.043, 0.9843, 0.8513], ["Hf", 0.2603, 0.7056, 0.8291], ["Nb", 0.7671, 0.6667, 0.7397], ["O", 0.1705, 0.2056, 0.7787], ["O", 0.1168, 0.7009, 0.7966], ["O", 0.6655, 0.3062, 0.9576], ["O", 0.0086, 0.8465, 0.91], ["O", 0.8787, 0.1287, 0.8713], ["Hf", 0.8328, 0.4821, 0.9383], ["Hf", 0.9811, 0.8557, 0.6849], ["Hf", 0.8318, 0.1351, 0.9161], ["O", 0.9381, 0.6623, 0.7079], ["O", 0.5291, 0.5142, 0.6574], ["O", 0.3434, 0.1991, 0.6584], ["O", 0.628, 0.3543, 0.8322], ["O", 0.4603, 0.735, 0.845], ["O", 0.157, 0.3373, 0.6572], ["Hf", 0.3071, 0.8156, 0.6816], ["O", 0.0397, 0.052, 0.7122], ["O", 0.0182, 0.5732, 0.9106], ["O", 0.6299, 0.9472, 0.7811], ["Nb", 0.5342, 0.1432, 0.9243], ["Nb", 0.4844, 0.1095, 0.8241], ["Nb", 0.0626, 0.3229, 0.8624], ["O", 0.8118, 0.0863, 0.7067], ["O", 0.4992, 0.4873, 0.9604], ["O", 0.0242, 0.9988, 0.9592], ["O", 0.225, 0.16, 0.908]]}, "structure_after_r2scan": {"lattice_angstrom": [[9.567, 5.524, 0.0], [-9.567, 5.524, 0.0], [0.0, 0.0, 45.381]], "sites_fractional": [["Ga", 0.9975, 0.5012, 0.618], ["Ga", 0.1639, 0.836, 0.6191], ["Ga", 0.9992, 0.0032, 0.617], ["Ga", 0.1675, 0.3346, 0.617], ["Ga", 0.333, 0.6654, 0.6171], ["Ga", 0.3333, 0.1697, 0.6194], ["Ga", 0.5033, 0.501, 0.6159], ["Ga", 0.6661, 0.8364, 0.6154], ["Ga", 0.4999, 1.0, 0.6211], ["Ga", 0.6638, 0.3302, 0.6208], ["Ga", 0.8318, 0.6713, 0.6186], ["Ga", 0.8333, 0.1705, 0.6177], ["N", 0.1647, 0.6692, 0.6047], ["N", 0.3332, 0.0007, 0.6059], ["N", 0.167, 0.1678, 0.6036], ["N", 0.3353, 0.5005, 0.6036], ["N", 0.4972, 0.8352, 0.6038], ["N", 0.5015, 0.3335, 0.6039], ["N", 0.6674, 0.6693, 0.6028], ["N", 0.8334, 0.0038, 0.6035], ["N", 0.6637, 0.165, 0.6049], ["N", 0.8292, 0.5011, 0.6056], ["N", 0.0003, 0.8357, 0.6041], ["N", 0.0005, 0.3373, 0.6038], ["Ga", 0.1661, 0.6672, 0.5613], ["Ga", 0.3338, 0.0003, 0.5621], ["Ga", 0.1674, 0.1669, 0.561], ["Ga", 0.3336, 0.5, 0.5607], ["Ga", 0.4993, 0.8344, 0.561], ["Ga", 0.5005, 0.3328, 0.5613], ["Ga", 0.6671, 0.6668, 0.5604], ["Ga", 0.8337, 0.001, 0.5606], ["Ga", 0.6655, 0.1662, 0.5617], ["Ga", 0.8318, 0.4996, 0.5619], ["Ga", 0.0003, 0.8334, 0.5611], ["Ga", 1.0, 0.3339, 0.5609], ["N", 0.0, 0.5, 0.5469], ["N", 0.1667, 0.8333, 0.5469], ["N", 0.0, 0.0, 0.5469], ["N", 0.1667, 0.3333, 0.5469], ["N", 0.3333, 0.6667, 0.5469], ["N", 0.3333, 0.1667, 0.5469], ["N", 0.5, 0.5, 0.5469], ["N", 0.6667, 0.8333, 0.5469], ["N", 0.5, 0.0, 0.5469], ["N", 0.6667, 0.3333, 0.5469], ["N", 0.8333, 0.6667, 0.5469], ["N", 0.8333, 0.1667, 0.5469], ["Ga", 0.0, 0.5, 0.5038], ["Ga", 0.1667, 0.8333, 0.5038], ["Ga", 0.0, 0.0, 0.5038], ["Ga", 0.1667, 0.3333, 0.5038], ["Ga", 0.3333, 0.6667, 0.5038], ["Ga", 0.3333, 0.1667, 0.5038], ["Ga", 0.5, 0.5, 0.5038], ["Ga", 0.6667, 0.8333, 0.5038], ["Ga", 0.5, 0.0, 0.5038], ["Ga", 0.6667, 0.3333, 0.5038], ["Ga", 0.8333, 0.6667, 0.5038], ["Ga", 0.8333, 0.1667, 0.5038], ["N", 0.1667, 0.6667, 0.4897], ["N", 0.3333, 1.0, 0.4897], ["N", 0.1667, 0.1667, 0.4897], ["N", 0.3333, 0.5, 0.4897], ["N", 0.5, 0.8333, 0.4897], ["N", 0.5, 0.3333, 0.4897], ["N", 0.6667, 0.6667, 0.4897], ["N", 0.8333, 1.0, 0.4897], ["N", 0.6667, 0.1667, 0.4897], ["N", 0.8333, 0.5, 0.4897], ["N", 0.0, 0.8333, 0.4897], ["N", 1.0, 0.3333, 0.4897], ["Ga", 0.1667, 0.6667, 0.4466], ["Ga", 0.3333, 1.0, 0.4466], ["Ga", 0.1667, 0.1667, 0.4466], ["Ga", 0.3333, 0.5, 0.4466], ["Ga", 0.5, 0.8333, 0.4466], ["Ga", 0.5, 0.3333, 0.4466], ["Ga", 0.6667, 0.6667, 0.4466], ["Ga", 0.8333, 1.0, 0.4466], ["Ga", 0.6667, 0.1667, 0.4466], ["Ga", 0.8333, 0.5, 0.4466], ["Ga", 0.0, 0.8333, 0.4466], ["Ga", 1.0, 0.3333, 0.4466], ["N", 0.0, 0.5, 0.4325], ["N", 0.1667, 0.8333, 0.4325], ["N", 0.0, 0.0, 0.4325], ["N", 0.1667, 0.3333, 0.4325], ["N", 0.3333, 0.6667, 0.4325], ["N", 0.3333, 0.1667, 0.4325], ["N", 0.5, 0.5, 0.4325], ["N", 0.6667, 0.8333, 0.4325], ["N", 0.5, 0.0, 0.4325], ["N", 0.6667, 0.3333, 0.4325], ["N", 0.8333, 0.6667, 0.4325], ["N", 0.8333, 0.1667, 0.4325], ["Ga", 0.0, 0.5, 0.3893], ["Ga", 0.1667, 0.8333, 0.3893], ["Ga", 0.0, 0.0, 0.3893], ["Ga", 0.1667, 0.3333, 0.3893], ["Ga", 0.3333, 0.6667, 0.3893], ["Ga", 0.3333, 0.1667, 0.3893], ["Ga", 0.5, 0.5, 0.3893], ["Ga", 0.6667, 0.8333, 0.3893], ["Ga", 0.5, 0.0, 0.3893], ["Ga", 0.6667, 0.3333, 0.3893], ["Ga", 0.8333, 0.6667, 0.3893], ["Ga", 0.8333, 0.1667, 0.3893], ["N", 0.1667, 0.6667, 0.3752], ["N", 0.3333, 1.0, 0.3752], ["N", 0.1667, 0.1667, 0.3752], ["N", 0.3333, 0.5, 0.3752], ["N", 0.5, 0.8333, 0.3752], ["N", 0.5, 0.3333, 0.3752], ["N", 0.6667, 0.6667, 0.3752], ["N", 0.8333, 1.0, 0.3752], ["N", 0.6667, 0.1667, 0.3752], ["N", 0.8333, 0.5, 0.3752], ["N", 0.0, 0.8333, 0.3752], ["N", 1.0, 0.3333, 0.3752], ["H", 0.3333, 1.0, 0.3528], ["H", 0.1667, 0.1667, 0.3528], ["H", 0.3333, 0.5, 0.3528], ["H", 0.5, 0.8333, 0.3528], ["H", 0.6667, 0.6667, 0.3528], ["H", 0.6667, 0.1667, 0.3528], ["H", 0.8333, 0.5, 0.3528], ["H", 0.0, 0.8333, 0.3528], ["H", 1.0, 0.3333, 0.3528], ["Ga", 0.002, 0.4971, 0.0013], ["Ga", 0.1684, 0.8338, 1.0], ["Ga", 0.0028, 0.0001, 0.9998], ["Ga", 0.1673, 0.3361, 0.0002], ["Ga", 0.3333, 0.6647, 0.0008], ["Ga", 0.3316, 0.164, 0.0021], ["Ga", 0.5031, 0.5003, 0.0003], ["Ga", 0.6672, 0.8304, 0.9994], ["Ga", 0.5007, 0.9998, 0.9998], ["Ga", 0.6634, 0.3257, 0.9992], ["Ga", 0.8342, 0.6653, 0.0008], ["Ga", 0.8355, 0.165, 0.998], ["N", 0.1671, 0.667, 0.0142], ["N", 0.335, 0.9989, 0.0147], ["N", 0.1656, 0.1683, 0.0145], ["N", 0.3358, 0.5006, 0.0147], ["N", 0.5013, 0.8329, 0.0136], ["N", 0.5015, 0.3311, 0.0143], ["N", 0.6683, 0.6663, 0.0145], ["N", 0.8343, 0.9977, 0.013], ["N", 0.6689, 0.1637, 0.0137], ["N", 0.8317, 0.495, 0.0135], ["N", 0.0013, 0.8327, 0.0142], ["N", 0.9996, 0.3301, 0.0144], ["Ga", 0.1669, 0.6671, 0.0572], ["Ga", 0.3338, 0.9997, 0.0574], ["Ga", 0.166, 0.1671, 0.0573], ["Ga", 0.3337, 0.5, 0.0573], ["Ga", 0.5005, 0.8336, 0.0568], ["Ga", 0.5008, 0.3334, 0.0571], ["Ga", 0.6667, 0.6668, 0.0572], ["Ga", 0.8335, 0.9999, 0.0564], ["Ga", 0.6673, 0.1664, 0.0567], ["Ga", 0.8326, 0.4989, 0.0568], ["Ga", 0.0003, 0.8335, 0.0571], ["Ga", 0.9997, 0.3322, 0.0571], ["N", 0.0, 0.5, 0.0713], ["N", 0.1667, 0.8333, 0.0713], ["N", 0.0, 0.0, 0.0713], ["N", 0.1667, 0.3333, 0.0713], ["N", 0.3333, 0.6667, 0.0713], ["N", 0.3333, 0.1667, 0.0713], ["N", 0.5, 0.5, 0.0713], ["N", 0.6667, 0.8333, 0.0713], ["N", 0.5, 0.0, 0.0713], ["N", 0.6667, 0.3333, 0.0713], ["N", 0.8333, 0.6667, 0.0713], ["N", 0.8333, 0.1667, 0.0713], ["Ga", 0.0, 0.5, 0.1145], ["Ga", 0.1667, 0.8333, 0.1145], ["Ga", 0.0, 0.0, 0.1145], ["Ga", 0.1667, 0.3333, 0.1145], ["Ga", 0.3333, 0.6667, 0.1145], ["Ga", 0.3333, 0.1667, 0.1145], ["Ga", 0.5, 0.5, 0.1145], ["Ga", 0.6667, 0.8333, 0.1145], ["Ga", 0.5, 0.0, 0.1145], ["Ga", 0.6667, 0.3333, 0.1145], ["Ga", 0.8333, 0.6667, 0.1145], ["Ga", 0.8333, 0.1667, 0.1145], ["N", 0.1667, 0.6667, 0.1286], ["N", 0.3333, 1.0, 0.1286], ["N", 0.1667, 0.1667, 0.1286], ["N", 0.3333, 0.5, 0.1286], ["N", 0.5, 0.8333, 0.1286], ["N", 0.5, 0.3333, 0.1286], ["N", 0.6667, 0.6667, 0.1286], ["N", 0.8333, 1.0, 0.1286], ["N", 0.6667, 0.1667, 0.1286], ["N", 0.8333, 0.5, 0.1286], ["N", 0.0, 0.8333, 0.1286], ["N", 1.0, 0.3333, 0.1286], ["Ga", 0.1667, 0.6667, 0.1717], ["Ga", 0.3333, 1.0, 0.1717], ["Ga", 0.1667, 0.1667, 0.1717], ["Ga", 0.3333, 0.5, 0.1717], ["Ga", 0.5, 0.8333, 0.1717], ["Ga", 0.5, 0.3333, 0.1717], ["Ga", 0.6667, 0.6667, 0.1717], ["Ga", 0.8333, 1.0, 0.1717], ["Ga", 0.6667, 0.1667, 0.1717], ["Ga", 0.8333, 0.5, 0.1717], ["Ga", 0.0, 0.8333, 0.1717], ["Ga", 1.0, 0.3333, 0.1717], ["N", 0.0, 0.5, 0.1858], ["N", 0.1667, 0.8333, 0.1858], ["N", 0.0, 0.0, 0.1858], ["N", 0.1667, 0.3333, 0.1858], ["N", 0.3333, 0.6667, 0.1858], ["N", 0.3333, 0.1667, 0.1858], ["N", 0.5, 0.5, 0.1858], ["N", 0.6667, 0.8333, 0.1858], ["N", 0.5, 0.0, 0.1858], ["N", 0.6667, 0.3333, 0.1858], ["N", 0.8333, 0.6667, 0.1858], ["N", 0.8333, 0.1667, 0.1858], ["Ga", 0.0, 0.5, 0.2289], ["Ga", 0.1667, 0.8333, 0.2289], ["Ga", 0.0, 0.0, 0.2289], ["Ga", 0.1667, 0.3333, 0.2289], ["Ga", 0.3333, 0.6667, 0.2289], ["Ga", 0.3333, 0.1667, 0.2289], ["Ga", 0.5, 0.5, 0.2289], ["Ga", 0.6667, 0.8333, 0.2289], ["Ga", 0.5, 0.0, 0.2289], ["Ga", 0.6667, 0.3333, 0.2289], ["Ga", 0.8333, 0.6667, 0.2289], ["Ga", 0.8333, 0.1667, 0.2289], ["N", 0.1667, 0.6667, 0.243], ["N", 0.3333, 1.0, 0.243], ["N", 0.1667, 0.1667, 0.243], ["N", 0.3333, 0.5, 0.243], ["N", 0.5, 0.8333, 0.243], ["N", 0.5, 0.3333, 0.243], ["N", 0.6667, 0.6667, 0.243], ["N", 0.8333, 1.0, 0.243], ["N", 0.6667, 0.1667, 0.243], ["N", 0.8333, 0.5, 0.243], ["N", 0.0, 0.8333, 0.243], ["N", 1.0, 0.3333, 0.243], ["H", 0.3333, 1.0, 0.2655], ["H", 0.1667, 0.1667, 0.2655], ["H", 0.3333, 0.5, 0.2655], ["H", 0.5, 0.8333, 0.2655], ["H", 0.6667, 0.6667, 0.2655], ["H", 0.6667, 0.1667, 0.2655], ["H", 0.8333, 0.5, 0.2655], ["H", 0.0, 0.8333, 0.2655], ["H", 1.0, 0.3333, 0.2655], ["O", 0.572, 0.7124, 0.908], ["O", 0.3122, 0.1607, 0.9618], ["Hf", 0.5514, 0.7462, 0.8025], ["Hf", 0.4816, 0.3287, 0.6854], ["O", 0.6177, 0.0179, 0.9114], ["Hf", 0.4143, 0.5989, 0.8793], ["O", 0.7588, 0.2897, 0.9042], ["O", 0.8287, 0.5814, 0.7681], ["O", 0.5339, 0.1705, 0.8717], ["O", 0.495, 0.2966, 0.9148], ["O", 0.486, 0.1213, 0.7838], ["Nb", 0.9808, 0.5098, 0.6988], ["O", 0.8354, 0.9453, 0.9109], ["O", 0.6425, 0.2996, 0.6609], ["O", 0.0672, 0.36, 0.7058], ["O", 0.3586, 0.6755, 0.7926], ["O", 0.4919, 0.9815, 0.6628], ["O", 0.961, 0.8303, 0.7507], ["O", 0.2089, 0.5129, 0.8545], ["Hf", 0.6766, 0.5519, 0.8422], ["O", 0.5951, 0.0213, 0.7267], ["O", 0.5038, 0.9961, 0.9588], ["O", 0.7737, 0.7255, 0.8718], ["O", 0.3014, 0.4473, 0.9092], ["O", 0.8899, 0.053, 0.7658], ["Hf", 0.9958, 0.1731, 0.6845], ["O", 0.341, 0.1509, 0.835], ["Hf", 0.86, 0.9317, 0.8654], ["Hf", 0.4939, 0.8191, 0.9344], ["Nb", 0.1559, 0.9844, 0.9352], ["O", 0.2106, 0.2691, 0.8566], ["O", 0.0317, 0.3269, 0.9036], ["O", 0.7745, 0.5764, 0.9104], ["Hf", 0.2641, 0.4859, 0.6895], ["O", 0.8351, 0.7157, 0.6583], ["O", 0.3894, 0.9179, 0.828], ["O", 0.8194, 0.3459, 0.7097], ["O", 0.9818, 0.5057, 0.6589], ["Hf", 0.7234, 0.9432, 0.7401], ["Hf", 0.7575, 0.7405, 0.9257], ["O", 0.2597, 0.0648, 0.7431], ["O", 0.8458, 0.1621, 0.958], ["O", 0.6871, 0.1501, 0.8275], ["Nb", 0.9884, 0.7433, 0.7905], ["O", 0.6714, 0.74, 0.7579], ["Hf", 0.3833, 0.2514, 0.8762], ["Hf", 0.6829, 0.1625, 0.6898], ["O", 0.8227, 0.5039, 0.8628], ["O", 0.0902, 0.9498, 0.7944], ["Hf", 0.15, 0.1256, 0.8216], ["O", 0.791, 0.8129, 0.7072], ["Hf", 0.9812, 0.6856, 0.8813], ["Nb", 0.095, 0.0478, 0.7542], ["O", 0.1831, 0.6192, 0.7042], ["O", 0.3291, 0.6694, 0.9598], ["Nb", 0.6254, 0.6828, 0.6814], ["Hf", 0.4391, 0.0553, 0.7413], ["Hf", 0.3414, 0.336, 0.9399], ["O", 0.65, 0.8197, 0.6555], ["Nb", 0.7447, 0.3103, 0.8597], ["O", 0.0072, 0.4929, 0.9606], ["Hf", 0.8046, 0.0786, 0.8055], ["O", 0.6511, 0.8095, 0.9584], ["O", 0.8276, 0.6497, 0.9605], ["O", 0.3294, 0.6937, 0.9056], ["O", 0.1545, 0.8385, 0.6622], ["O", 0.9277, 0.3599, 0.8457], ["O", 0.1355, 0.7311, 0.8558], ["O", 0.7492, 0.9072, 0.8272], ["O", 0.3177, 0.653, 0.6574], ["O", 0.5244, 0.204, 0.7116], ["O", 0.6478, 0.5371, 0.7106], ["Hf", 0.1702, 0.5203, 0.9304], ["O", 0.3564, 0.0178, 0.9159], ["O", 0.4928, 0.4641, 0.8674], ["O", 0.3474, 0.3764, 0.7042], ["O", 0.4789, 0.671, 0.7019], ["O", 0.3168, 0.8818, 0.72], ["O", 0.1883, 0.3661, 0.9596], ["O", 0.8781, 0.6939, 0.8226], ["O", 0.0026, 0.19, 0.8222], ["O", 0.5886, 0.5938, 0.8104], ["O", 0.1788, 0.8622, 0.9598], ["O", 0.9983, 0.0102, 0.6578], ["O", 0.8381, 0.1795, 0.6581], ["O", 0.039, 0.9768, 0.8511], ["Hf", 0.2635, 0.7001, 0.8287], ["Nb", 0.772, 0.6611, 0.7394], ["O", 0.1722, 0.1996, 0.7789], ["O", 0.1203, 0.6947, 0.7959], ["O", 0.6672, 0.3067, 0.9576], ["O", 0.0144, 0.8449, 0.9094], ["O", 0.8776, 0.1261, 0.8712], ["Hf", 0.8348, 0.4808, 0.9377], ["Hf", 0.9835, 0.8529, 0.6846], ["Hf", 0.8343, 0.1332, 0.9161], ["O", 0.9421, 0.6597, 0.7077], ["O", 0.5302, 0.5111, 0.6572], ["O", 0.3455, 0.1944, 0.6588], ["O", 0.6268, 0.3475, 0.8322], ["O", 0.4642, 0.7306, 0.8445], ["O", 0.1611, 0.3355, 0.6573], ["Hf", 0.3104, 0.8137, 0.6813], ["O", 0.0438, 0.0474, 0.7121], ["O", 0.0203, 0.5725, 0.9099], ["O", 0.6324, 0.9425, 0.7802], ["Nb", 0.5352, 0.141, 0.9245], ["Nb", 0.4857, 0.1047, 0.8241], ["Nb", 0.0628, 0.318, 0.8618], ["O", 0.8165, 0.0835, 0.7067], ["O", 0.4995, 0.4856, 0.9603], ["O", 0.0269, 0.9993, 0.9591], ["O", 0.2276, 0.1575, 0.9079]]}, "definitions": "The barrier for holes is the channel's valence edge less the insulator's, and that for electrons is the insulator's conduction edge less the channel's. By our own rule, the glass's valence edge passes over one filled level for every 20 anions, which in oxides usually puts it 0.2 to 0.7 eV under the highest, and with nitrogen can put it further. Its conduction edge passes over up to as many empty levels that are spread over fewer than ten atoms.", "run_times": ["r²SCAN and HSE06 on the channel's crystal (4 atoms): 11 s on 16 vCPUs (Intel Xeon).", "melt, quench and vibrations of the glass with PET-MAD, 6 runs (104 atoms): 2,087 to 2,902 s each on 4 vCPUs (AMD EPYC).", "r²SCAN relaxation of the glass in the DFT code, 6 runs (104 atoms): 132 to 905 s each on 16 vCPUs (AMD EPYC, Intel Xeon).", "levels of the glass in the DFT code, once with HSE06 and twice with dielectric-dependent PBE0, 6 runs (104 atoms): 396 to 592 s each on 16 vCPUs (AMD EPYC, Intel Xeon).", "melt and quench of the insulator on the channel with PET-MAD, 10 runs (281 atoms): 957 to 2,094 s each on 16 vCPUs (AMD EPYC).", "r²SCAN relaxation of the stack in the DFT code, 10 runs (371 atoms): 484 to 1,614 s each on 16 vCPUs (Intel Xeon)."]}